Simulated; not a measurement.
{"formula": "MoMnCo2", "space_group": "P4/mmm", "property": "relaxed structure and formation energy", "method": {"name": "r²SCAN", "program": "dft", "known_error": "On magnetic metals in our tests, it missed measured formation enthalpies by 0.08 eV per atom and volumes by 2% on average. Its competing phases and elements may have used any of our builds. Put on one zero, their energies agreed within 0.13 meV per atom in nine of ten, but about one magnetic run in fifty ended in another state."}, "notes": ["A learned potential took the relaxation's first steps, and DFT finished it. No distortion of lower symmetry was looked for, except any that an order of spins or orbitals brings, so the crystal may be unstable against one.", "The hull is built from a list of measured and predicted phases of these elements, in the same method. Most of those were relaxed by a learned potential and then loosely by DFT, which in a few left the potential's cell as it was.", "In our tests the cohesive energies of 22 transition metals missed by 0.4 eV per atom on average, and a compound carries its elements' errors in proportion.", "The states at the Fermi level are averaged over about 0.1 eV.", "The formation energy is relative to bcc Mo, antiferromagnetic δ-Mn (lower in r²SCAN than its usual form) and ferromagnetic fcc Co (lower in r²SCAN than its usual form).", "Our list of phases has no other structure of this formula, so none was compared.", "r²SCAN puts the magnetic metals Cr, Fe and Co too low in energy beside many of their compounds, so one that has been made can seem unstable, most of all where that element is among its competing phases. In our tests, the formation energies of CoSb, Co₂P, Zr₂Co, HfCo₂, FeGe, FeSi and Cr₃Si lay about 0.1 to 0.2 eV per atom above measured ones, but those of Pt's alloys with Cr or Fe (CrPt₃, FePt, FePt₃ and Fe₃Pt) lay about as far below.", "r²SCAN can give a metal moments that are too large, or that the real one lacks, and can choose the wrong order."], "caution": "Some of these results are doubtful; see the notes after them.", "values": {"formation_energy_eV_per_atom": 0.003, "energy_above_hull_meV_per_atom": 116, "cohesive_energy_eV_per_atom": 4.58, "band_gap_eV": 0.0, "states_at_fermi_level_per_eV_per_atom": 0.69, "unenhanced_sommerfeld_coefficient_mJ_per_K2_per_mol_of_atoms": 1.62, "density_g_per_cm3": 8.74, "volume_Å3_per_atom": 12.77, "magnetic_order": "ferromagnetic", "kind_of_order_is_decided_in_this_method": true, "net_moment_μB_per_formula_unit": 6.82, "dimensions_of_bonding": 3, "is_polar": false, "nearest_neighbours_Å": {"Mn–Co": 2.55, "Mo–Co": 2.55}, "neighbours": {"Mo": "8 Co at 2.55 Å, 2 Mo at 2.88 Å and 4 Mn at 2.98 Å", "Mn": "8 Co at 2.55 Å, 2 Mn at 2.88 Å and 4 Mo at 2.98 Å", "Co": "4 Mo at 2.55 Å, 4 Mn at 2.55 Å and 6 Co (2 at 2.88 and 4 at 2.98 Å)"}, "lowest_mixture_of_other_formulas": [{"formula": "MnCo2", "space_group": "Cmmm", "share_of_atoms": 0.75, "formation_energy_eV_per_atom": -0.151, "structure_is_from": "our own calculations"}, {"formula": "Mo", "share_of_atoms": 0.25}], "energy_above_that_mixture_meV_per_atom": 116}, "structure": {"cell": {"a": 4.21, "c": 2.881}, "sites": [["Mo", "1a", 0, 0, 0], ["Mn", "1c", 0.5, 0.5, 0], ["Co", "2e", 0, 0.5, 0.5]], "relaxed_in": "r²SCAN", "before_relaxation": {"source": "a calculated one from the Alexandria database", "space_group": "P4/mmm", "cell": {"a": 3.613, "c": 3.636}, "sites": [["Mo", "1a", 0, 0, 0], ["Mn", "1c", 0.5, 0.5, 0], ["Co", "2e", 0, 0.5, 0.5]]}}, "notes_on_the_results": {"notes": ["The crystal's relaxation moved far from the starting structure."]}, "run_times": {"relaxation_and_ground_state": ["The learned potential PET-OMat, first guess at the structure, which DFT may not use (4 atoms): 7 s on 4 vCPUs (Intel Xeon).", "r²SCAN single point, 4 runs (4 atoms, spin-polarised): from 44 s (200 k-points) to 2.9 min (1,024 k-points, light settings) on 4 vCPUs (AMD EPYC), summing to 7.0 min.", "r²SCAN relaxation, 3 runs (4 atoms, spin-polarised): from 13 s (700 k-points, 5 steps) to 21 s (810 k-points, 8 steps) on 4 vCPUs (AMD EPYC), summing to 54 s.", "r²SCAN relaxation, 5 runs (spin-polarised): from 14 s (8 atoms, 378 k-points, 5 steps) to 26 s (8 atoms, 392 k-points, 12 steps) on 16 vCPUs (AMD EPYC), summing to 97 s.", "r²SCAN single point, 22 runs (spin-polarised, light settings): from 8 s (4 atoms, 864 k-points) to 32 s (8 atoms, 432 k-points) on 4 vCPUs (AMD EPYC), summing to 6.2 min.", "r²SCAN single point, 4 runs (8 atoms, spin-polarised): from 8 s (432 k-points, light settings) to 27 s (2,156 k-points) on 16 vCPUs (AMD EPYC), summing to 60 s.", "r²SCAN single point with band energies (4 atoms, 3,872 k-points, bands at 375 k-points, spin-polarised): 12 s on 16 vCPUs (AMD EPYC).", "Together these used 1.7 vCPU-hours."]}}